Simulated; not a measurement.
{"formula": "Sr2AuN", "space_group": "Cmcm", "property": "Raman spectrum", "method": {"name": "harmonic modes at Γ, from force constants by perturbation theory in r²SCAN", "program": "The DFT code, with our own scripts for the modes and their symmetries", "known_error": "In our tests on 8 metals, half of 23 measured Raman lines were met within 2.1%, but three were 13 to 15% off."}, "notes": ["Only a few kinds of bond are examined in naming a mode's motion, so it may also stretch others.", "The lines' areas aren't calculated.", "The k-points can move a metal's low modes far: in our tests a denser mesh raised one by half in one metal, and made a large imaginary one real in another.", "The values leave out spin–orbit coupling."], "caution": "Some of these results are doubtful; see the notes after them.", "values": {"lines_allowed_by_symmetry": 12, "strongest_line_cm-1": null, "strongest_line_percent_of_area": null, "strongest_line_efficiency_1e-9_per_cm_per_sr": null, "total_efficiency_1e-9_per_cm_per_sr": null, "lines": [{"frequency_cm-1": 30, "symmetry": "B1g", "kinetic_energy_and_motion": "Au 98%"}, {"frequency_cm-1": 50, "symmetry": "B3g", "kinetic_energy_and_motion": "Au 80%, Sr 20%"}, {"frequency_cm-1": 59, "symmetry": "Ag", "kinetic_energy_and_motion": "Au 96%"}, {"frequency_cm-1": 81, "symmetry": "B1g", "kinetic_energy_and_motion": "Sr 91%"}, {"frequency_cm-1": 99, "symmetry": "B3g", "kinetic_energy_and_motion": "Sr 79%, Au 20%"}, {"frequency_cm-1": 108, "symmetry": "B1g", "kinetic_energy_and_motion": "Sr 97%"}, {"frequency_cm-1": 119, "symmetry": "Ag", "kinetic_energy_and_motion": "Sr 94%"}, {"frequency_cm-1": 161, "symmetry": "Ag", "kinetic_energy_and_motion": "Sr 99%"}, {"frequency_cm-1": 185, "symmetry": "B3g", "kinetic_energy_and_motion": "Sr 99%"}, {"frequency_cm-1": 259, "symmetry": "B1g", "kinetic_energy_and_motion": "N 89%; stretches Sr–N"}, {"frequency_cm-1": 290, "symmetry": "B3g", "kinetic_energy_and_motion": "N 98%; stretches Sr–N"}, {"frequency_cm-1": 410, "symmetry": "Ag", "kinetic_energy_and_motion": "N 96%; stretches Sr–N"}], "optical_modes_by_where_symmetry_allows_them": {"Raman": "4Ag + 4B1g + 4B3g", "infrared": "3B1u + 3B2u + 3B3u"}}, "structure": {"cell": {"a": 3.751, "b": 19.083, "c": 5.252}, "sites": [["Sr", "4c", 0, 0.1003, 0.25], ["Sr", "4c", 0, 0.2854, 0.25], ["Au", "4c", 0, 0.4602, 0.25], ["N", "4c", 0, 0.6921, 0.25]], "relaxed_in": "r²SCAN", "starting_structure": "a measured one from the Crystallography Open Database"}, "ground_state": {"method": "r²SCAN", "program": "dft", "energy_above_hull_meV_per_atom": 3, "magnetic_order": "none"}, "notes_on_the_results": {"notes": ["In r²SCAN the crystal has no gap, so any laser would be in resonance.", "A separate calculation of its harmonic spectrum, by frozen waves, found no imaginary mode at its own wavevectors.", "The remaining notes are on the crystal's structure and ground state.", "The ground state's bands, in r²SCAN, touch or overlap only slightly, and that functional can close a real gap."]}, "run_times": {"this_property": ["r²SCAN DFPT Γ-point phonons with their ground state (8 atoms, 480 k-points): 12 min on 16 vCPUs (AMD EPYC)."]}}